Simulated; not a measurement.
{"formula": "Mg2Ag5Zn5", "space_group": "C2/m", "property": "optical response and colour of a metal", "method": {"name": "r²SCAN", "program": "dft", "known_error": "In our tests on 21 metals, its reflectance near 633 nm missed the measured one by 4 percentage points in the median, but by 19 to 28 in copper, TiN and AuAl₂, and in an earlier test by 38 in VN."}, "notes": ["The spectrum is that of independent particles, without local fields or spin–orbit coupling. The free electrons' damping isn't calculated, but taken as 0.1 eV. The transitions between bands are smeared by 0.1 eV, and their lifetimes, which would smooth peaks and dips, are left out.", "A reflectance is a flat surface's at normal incidence, and the colour is that of its mirror reflection in daylight. They and ε are means over polarisations. The film is free-standing and has that mean ε, and the sunlight is AM1.5G. The sphere is far smaller than the wavelength, and a value for a range is a mean over photon energy.", "r²SCAN puts the filled d bands of Ag too high, so any transitions from them begin too low, in a true metal by some tenths of an eV.", "The lowest plasmon is taken as the first energy at which ε₁ rises through zero with an ε₂ under 2, or under 5 if that zero is sharp. The strongest peak of energy loss can lie far higher. Over 8 eV ε₁ often grazes zero, so the plasmon can be many eV wide, and another zero could have counted. Its energy hasn't been tested against measurement."], "values": {"unscreened_plasma_energy_of_free_electrons_eV": 7.29, "least_unscreened_plasma_energy_over_polarisations_eV": 6.71, "polarisation_of_plasmon_and_onset": "in the direction in which the crystal conducts best", "lowest_plasmon_eV": 9.19, "interband_onset_eV": null, "reflectance_percent": {"450 nm": 70, "550 nm": 71, "633 nm": 73, "650 nm": 74}, "permittivity_at_633_nm": {"ε1": -16, "ε2": 17}, "interband_ε2": {"0.5 eV": 92, "0.75 eV": 56, "1 eV": 32, "1.25 eV": 19, "1.5 eV": 17, "2 eV": 16, "3 eV": 9.0, "5 eV": 2.5}, "plasmonic_quality_−ε1/ε2_at_633_nm": 0.98, "colour_CIELAB": {"L*": 88, "a*": 1, "b*": 1, "C*": 1}, "sunlight_absorbed_by_an_opaque_piece_percent": 21, "daylight_through_a_10_nm_film_percent": 23, "width_of_hyperbolic_range_eV": 0.0, "absorption_of_a_small_sphere_in_water_um2_per_um3": {"400 to 700 nm": 14, "700 to 1350 nm": 2.5}, "mean_interband_ε2_from_800_to_2500_nm": 38}, "structure": {"cell": {"a": 12.79, "b": 3.577, "c": 9.579, "beta": 118.39}, "sites": [["Mg", "4i", 0.4144, 0, 0.7463], ["Ag", "2a", 0, 0, 0], ["Ag", "4i", 0.0887, 0, 0.7554], ["Ag", "4i", 0.1649, 0, 0.5106], ["Zn", "2d", 0, 0.5, 0.5], ["Zn", "4i", 0.2509, 0, 0.238], ["Zn", "4i", 0.3311, 0, 0.9956]], "relaxed_in": "r²SCAN", "starting_structure": "a calculated one from the Alexandria database"}, "ground_state": {"method": "r²SCAN", "program": "dft", "energy_above_hull_meV_per_atom": 30, "magnetic_order": "none"}, "notes_on_the_results": {"notes": ["The free electrons' plasma energy is 7.29 eV (8.1 along b, 7.0 at 25° from a and 6.7 at 54° from c). The plasmon is given for light polarised in the direction in which the crystal conducts best. With the transitions between bands, the lowest plasmon lies at 9.19 eV, where that polarisation's ε₁ rises through zero and ε₂, with the free electrons' part, is 1.5.", "For light polarised in the direction in which the crystal conducts best, the ε₂ of the transitions between bands is already over 1 at 0.3 eV, the lowest energy that is looked at, so no onset is given. A clear window, in which it stays under 1 just above the plasmon, is looked for only where the plasmon lies under 5 eV.", "At 633 nm, depending on the polarisation, the reflectance runs from 70 to 75%, a contrast of 5 points.", "Between 0.5 and 5 eV, a small sphere of it in water absorbs with its most prominent peak at 4.94 eV, where its cross-section for each volume is 208 μm² per μm³ and ε is −3.2 + 2.1i for the polarisation that absorbs most. The sphere's plasmon needs ε₁ near −3.5 and a small ε₂."]}, "run_times": {"this_property": ["r²SCAN single point with independent-particle optics (12 atoms, 400 k-points, 148 bands, k·p interpolation between the k-points): 62 s on 16 vCPUs (AMD EPYC)."]}}